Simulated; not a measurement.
{"formula": "Dy2CuGe4O12", "space_group": "P-1", "property": "relaxed structure and formation energy", "method": {"name": "r²SCAN", "program": "our DFT code", "known_error": "On compounds of trivalent lanthanides with 4f in the core in our tests, it missed measured volumes by 1.5% and five formation enthalpies by 0.1 eV per atom on average. Its competing phases and elements may have used any of our builds. Put on one zero, their energies agreed within 0.13 meV per atom in nine of ten, but about one magnetic run in fifty ended in another state."}, "notes": ["A learned potential took the relaxation's first steps, and DFT finished it. No distortion of lower symmetry was looked for, except any that an order of spins or orbitals brings, so the crystal may be unstable against one.", "The hull is built from a list of measured and predicted phases of these elements, in the same method. Most of those were relaxed by a learned potential and then loosely by DFT, which in a few left the potential's cell as it was.", "A label such as Ge1 counts that element's sites, in the structure's order.", "Our list of phases has no other structure of this formula, so none was compared.", "Dy is calculated as trivalent, with its 4f electrons held in the core, so their moment and levels are left out. Its PAW file is pslibrary's, regenerated with an added f projector that was set by agreement with VASP.", "Holding 4f in the core leaves false steps in formation energy from one lanthanide to the next. In our tests against measurement, and relative to La₂O₃, the sesquioxides in plain r²SCAN are bound too weakly by 0.4 eV for each Pr, 0.25 for Nd and 0.1 for Sm, and too strongly by up to 0.1 for Tb to Er and 0.2 for Tm. Gd's and Lu's, with 4f in the valence, are 0.15 and 0.2 too weak on that scale. The steps are smaller in alloys. The energy above the hull mostly cancels these steps. A frozen 4f shell overstates the lanthanides' contraction. In our r²SCAN tests against measured cells, insulators' volumes were typically 2% too large with Pr or Nd and 1 to 2% too small with Dy to Tm, against 0.5% too large with Y, La or Lu.", "r²SCAN can choose the wrong magnetic order, or give one to a crystal that really has none."], "caution": "Some of these results are doubtful; see the notes after them.", "values": {"formation_energy_eV_per_atom": -2.295, "energy_above_hull_meV_per_atom": 24, "band_gap_eV": 1.93, "gap_is_direct": false, "least_direct_gap_eV": 2.21, "density_g_per_cm3": 5.78, "volume_Å3_per_atom": 13.18, "magnetic_order_without_4f_moments": "ferromagnetic", "kind_of_order_is_decided_in_this_method": false, "net_moment_without_4f_moments_μB_per_formula_unit": 1.0, "dimensions_of_bonding": 3, "is_polar": false, "nearest_neighbours_Å": {"Ge–O": 1.73, "Cu–O": 1.95, "Dy–O": 2.25}, "neighbours": {"Dy": "7 O at 2.25 to 2.56 Å", "Cu": "6 O (2 at 1.95, 2 at 1.96 and 2 at 2.82 Å) [CuO₄ square, angles 85 to 95°]", "Ge1 and Ge2": "4 O at 1.73 to 1.80 Å [GeO₄ tetrahedron, angles 92 to 117°]", "O1 and O2": "1 Ge at 1.73 to 1.74 Å and 2 Dy at 2.27 to 2.35 Å", "O3 and O4": "1 Ge at 1.73 Å, 1 Cu at 1.95 to 1.96 Å (Ge–O–Cu 133 to 137°) and 1 Dy at 2.25 to 2.31 Å", "O5": "2 Ge at 1.76 and 1.77 Å (123° apart) and 1 Cu at 2.82 Å", "O6": "2 Ge at 1.78 and 1.80 Å (141° apart) and 1 Dy at 2.56 Å"}, "shortest_distances_of_other_pairs_Å": {"Ge–Ge": 3.1, "Dy–Ge": 3.26, "Dy–Cu": 3.29, "Cu–Ge": 3.38, "Dy–Dy": 3.62}, "lowest_mixture_of_other_formulas": [{"formula": "Dy2Ge2O7", "space_group": "Fd-3m", "share_of_atoms": 0.579, "formation_energy_eV_per_atom": -2.874, "structure_is_from": "the Materials Project"}, {"formula": "GeO2", "space_group": "P4_2/mnm", "share_of_atoms": 0.316, "formation_energy_eV_per_atom": -1.818, "structure_is_from": "the Materials Project"}, {"formula": "CuO", "space_group": "C2/c", "share_of_atoms": 0.105, "formation_energy_eV_per_atom": -0.771, "structure_is_from": "the Materials Project"}], "energy_above_that_mixture_meV_per_atom": 24}, "measured": ["Measured at an unlisted temperature: a = 4.902 Å, b = 7.213 Å, c = 7.980 Å, α = 66.09°, β = 86.80° and γ = 77.33° (Cascales and Monge, Journal of Alloys and Compounds 344, 379, 2002; COD 1531275). The relaxed volume is 0.4% smaller. In the measured cell, the relaxed fractional coordinates put every atom within 0.07 Å of its measured place.", "Measured: volume 13.24 Å³/atom (diffraction)."], "structure": {"cell": {"a": 4.921, "b": 7.199, "c": 7.908, "alpha": 66.46, "beta": 87.18, "gamma": 77.35}, "sites": [["Dy", "2i", 0.0476, 0.7686, 0.4532], ["Cu", "1a", 0, 0, 0], ["Ge", "2i", 0.4203, 0.3826, 0.7951], ["Ge", "2i", 0.461, 0.1665, 0.2229], ["O", "2i", 0.218, 0.4222, 0.6062], ["O", "2i", 0.228, 0.0651, 0.3885], ["O", "2i", 0.2476, 0.0076, 0.7977], ["O", "2i", 0.2525, 0.7736, 0.1918], ["O", "2i", 0.2664, 0.3046, 0.0103], ["O", "2i", 0.4134, 0.6556, 0.7137]], "relaxed_in": "r²SCAN", "before_relaxation": {"source": "a measured one from the Crystallography Open Database", "space_group": "P-1", "cell": {"a": 4.902, "b": 7.213, "c": 7.98, "alpha": 66.09, "beta": 86.8, "gamma": 77.33}, "sites": [["Dy", "2i", 0.0436, 0.7695, 0.4526], ["Cu", "1a", 0, 0, 0], ["Ge", "2i", 0.4212, 0.3804, 0.7963], ["Ge", "2i", 0.4535, 0.1692, 0.2185], ["O", "2i", 0.2196, 0.421, 0.6148], ["O", "2i", 0.2335, 0.0611, 0.385], ["O", "2i", 0.2481, 0.0029, 0.803], ["O", "2i", 0.2534, 0.775, 0.187], ["O", "2i", 0.2658, 0.3049, 0.0037], ["O", "2i", 0.4243, 0.6554, 0.7192]]}}, "notes_on_the_results": {"notes": ["Another state ties with parallel spins, which are shown by convention.", "Through its 7 O, Dy shares edges with 2 Dy, 1 Cu and 1 Ge, and corners with 6 Ge. Through its 6 O, Cu shares edges with 2 Dy, and corners with 8 Ge. Through its 4 O, Ge1 shares an edge with 1 Dy, and corners with 2 Dy, 2 Cu and 2 Ge (Ge–O–Ge 123 to 141°). Through its 4 O, Ge2 shares corners with 4 Dy, 2 Cu and 2 Ge (Ge–O–Ge 123 to 141°).", "The formation energy is relative to hcp Dy (taken without spin, though weak 5d moments would lower that metal by about 20 meV per atom in r²SCAN with 4f frozen), fcc Cu, diamond Ge and O₂ molecules.", "The relaxed crystal is itself among the listed phases, one from the Materials Project, and the Materials Project or the COD lists a sample in its space group.", "The magnetic order is undecided, since the lowest states are too close to rank with confidence.", "The gap depends on the order: in r²SCAN and on the same k-points, another state, with opposed spins and no net moment, has a gap that is 0.08 eV wider.", "The band gap runs from the top of the valence bands at a point near k = (0.44, 0.75, 0.37) in the majority spin to the bottom of the conduction bands at the zone-boundary point k = (0, 0.5, 0.5) in the other. The least direct gap within one spin lies at a point near k = (−0.11, 0.15, 0.46). Here k is in the reciprocal axes of the conventional cell.", "Without a U, the gap in r²SCAN of a compound with moments on an open d shell can be several times too narrow."]}, "run_times": {"relaxation_and_ground_state": ["Our DFT code, r²SCAN single point, 16 runs (spin-polarised): from 7 s (19 atoms, 45 k-points, light settings) to 67 s (38 atoms, 96 k-points) on 16 vCPUs (AMD EPYC), summing to 4.8 min.", "Our DFT code, r²SCAN single point (19 atoms, 45 k-points, light settings): 12 s on 4 vCPUs (AMD EPYC).", "Our DFT code, r²SCAN relaxation (19 atoms, 45 k-points, spin-polarised, 7 steps): 22 s on 16 vCPUs (AMD EPYC).", "Our DFT code, r²SCAN single point with band energies, 3 runs (19 atoms, 192 k-points, spin-polarised): from 28 s (bands at 30 k-points) to 43 s (bands at 67 k-points) on 16 vCPUs (AMD EPYC), summing to 1.8 min.", "Together these used 1.9 vCPU-hours."]}}